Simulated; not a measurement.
{"formula": "TlSe", "space_group": "I4/mcm", "property": "an insulator's optical gap, which is its quasiparticle gap less the exciton's binding", "method": {"name": "G₀W₀ with the Wannier–Mott model, starting from the crystal as relaxed in r²SCAN+rVV10", "program": "dft", "as_run": ["Optical gap by G₀W₀, with the Wannier–Mott model in place of the Bethe–Salpeter equation, in the DFT code, from r²SCAN's states on its structure from r²SCAN+rVV10. Spin–orbit coupling, phonons and the ions' screening are left out."], "by_quantity": ["optical gap: G₀W₀ and the Wannier–Mott model, for the lowest exciton, which may be dark or indirect; estimated for the indirect exciton, with the direct one at 1.31 eV, and with the binding by the Wannier–Mott model"], "in_general": "The lowest singlet exciton's binding energy is taken off G₀W₀'s gap from r²SCAN, which copper can make 1 eV too low. Spin–orbit coupling, phonons and the ions' screening are left out. The result missed 45 measured optical gaps above 3 eV by 0.4 eV on average, against HSE06's 0.8. It was 0.3 eV too high in d⁰ and f⁰ oxides under 5 eV, probably partly because our basis is incomplete, and averaged 0.3 too low above 5 eV. The DFT code calculates the quasiparticle levels and solves the equation. Our own scripts extrapolate both in k-points and basis, subtract the binding from the gap, and use the Wannier–Mott formula for an exciton that is too wide.", "caveats": ["No parameter was fitted to measurement, but r²SCAN is G₀W₀'s usual start here because it came nearest to measured gaps in tests, which may have included this crystal."]}, "notes": ["Optical gap by G₀W₀, with the Wannier–Mott model in place of the Bethe–Salpeter equation, in the DFT code, from r²SCAN's states on its structure from r²SCAN+rVV10. Spin–orbit coupling, phonons and the ions' screening are left out."], "caution": "Some of these results are doubtful; see the notes after them.", "structure": {"cell": {"a": 8.023, "c": 7.027}, "sites": [["Tl", "4a", 0, 0, 0.25], ["Tl", "4b", 0, 0.5, 0.25], ["Se", "8h", 0.1802, 0.6802, 0]], "relaxed_in": "r²SCAN+rVV10", "starting_structure": "a measured one from the Crystallography Open Database"}, "values": {"optical_gap_by_G₀W₀_and_the_Wannier–Mott_model_in_eV": "0.69 (estimated for the indirect exciton, with the direct one at 1.31 eV, and with the binding by the Wannier–Mott model)", "energy_of_the_lowest_direct_exciton_by_G₀W₀_and_the_Wannier–Mott_model_in_eV": 1.31, "excess_of_the_least_direct_gap_over_the_band_gap_by_G₀W₀_before_the_exciton_in_eV": 0.62, "binding_energy_of_the_exciton_that_the_optical_gap_counts_in_eV": "0.02 (by the Wannier–Mott model)", "band_gap_by_G₀W₀_before_the_exciton_in_eV": 0.71, "is_found_to_have_a_dark_or_weak_lowest_exciton_with_no_bright_line_within_0.4_eV_(counted_as_no_if_its_brightness_isn't_calculated)": false}, "notes_on_the_results": {"notes": ["Band gap by G₀W₀: 0.71 eV, indirect, from the zone-boundary point k = (1, 0, 0) to a point near k = (0.5, 0.5, 0.26). The least direct gap is 1.33 eV, at a point near k = (0, 0, 0.86). Here k is in the reciprocal axes of the conventional cell.", "The bands' curvature at r²SCAN's least direct gap suggests an exciton with a radius of 30 Å, too wide for the equation's k-meshes, so the equation wasn't tried. The Wannier–Mott model stands in, with r²SCAN's masses and an electronic permittivity of 10.75 by perturbation theory. It gives a binding energy of 0.02 eV. The exciton's brightness isn't calculated.", "Optical gap: 0.69 eV, with a numerical error of about 0.08 eV. That is an estimate of the indirect exciton's energy. Only the direct exciton is calculated, which lies at 1.31 eV, and the indirect one is taken to be bound as strongly. Light makes an indirect exciton only with a phonon, so absorption begins weakly.", "In r²SCAN the edge states lie only 0.16 eV apart, which screens too strongly, so one step of GW from it is unreliable.", "Spin–orbit coupling narrows r²SCAN's gap by 0.03 eV, which isn't included."], "on_the_method": {"caveats": ["The bands' curvature at r²SCAN's least direct gap suggests an exciton with a radius of 30 Å, too wide for the equation's k-meshes, so the equation wasn't tried. The Wannier–Mott model stands in, with r²SCAN's masses and an electronic permittivity of 10.75 by perturbation theory. It gives a binding energy of 0.02 eV.", "Optical gap: 0.69 eV, with a numerical error of about 0.08 eV. That is an estimate of the indirect exciton's energy."], "uncertainty_of_the_calculation": {"optical gap": "0.08 eV"}}}, "run_times": {"this_calculation": ["G₀W₀@r²SCAN quasiparticle energies with their ground state, 4 runs (8 atoms): from 40 s (4 k-points, 571 bands, 100 eV screening cutoff) to 3.6 min (32 k-points, 571 bands, 100 eV screening cutoff) on 4 vCPUs (AMD EPYC), summing to 8.9 min.", "G₀W₀@r²SCAN quasiparticle energies with their ground state, 2 runs (8 atoms): 4.5 min (4 k-points, 2,227 bands, 260 eV screening cutoff) and 6.4 min (4×4×4 k-mesh, 571 bands, 100 eV screening cutoff) on 16 vCPUs (AMD EPYC).", "r²SCAN single point, 2 runs (8 atoms): 3 s (45 k-points) and 8 s (192 k-points) on 4 vCPUs (AMD EPYC).", "r²SCAN single point with band energies, 8 runs (8 atoms): from 5 s (5×5×5 k-mesh, bands at 2 k-points) to 13 s (192 k-points, bands at 53 k-points) on 4 vCPUs (AMD EPYC), summing to 63 s.", "r²SCAN DFPT permittivity and Born charges with their ground state (8 atoms, 192 k-points, 384-point k-mesh for the field's response in a reduced basis, 2,400-point k-mesh for the sum of the electric susceptibility): 5.5 min on 16 vCPUs (AMD EPYC).", "r²SCAN+SOC single point with band energies (8 atoms, 4×4×4 k-mesh, with a search for the band edges over many further k-points): 2.0 min on 16 vCPUs (AMD EPYC).", "Together these used 5.6 vCPU-hours."]}}